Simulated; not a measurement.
{"conductor": "Ni2Al3 (D513)", "space_group": "P-3m1 (164)", "shape": "a free-standing wire along [2-1-10]", "atoms_in_the_bare_cut's_repeat": "Al6Ni4", "nominal_diameter_nm_at_r²SCAN's_lattice": 0.66, "series": ["The wires of Ni2Al3 (D513) along [2-1-10]"], "about": "The ballistic conductance counts the channels that are open along the current, with the atoms at rest. It's the most that this perfect periodic structure could pass, with ideal contacts, and isn't a resistivity: a real line conducts far less once it's longer than a mean free path, and roughness can scatter its surface's states most.", "method": "Plane-wave PAW DFT in VASP, in r²SCAN, PBEsol and RPBE, at 450 eV, with the datasets Al and Ni, about 11 Å of vacuum and no dipole correction. The structure is r²SCAN's, and in PBEsol and RPBE it's scaled evenly to that method's own bulk volume, without being relaxed again. The self-consistent run, which gives the work function, has a Gaussian smearing of 0.06 eV, and k-points that span 60 Å or more. In its fixed potential we took the bands and their slopes at 61 k-points in r²SCAN, on a mesh that is 4 times as fine near the Fermi level. Our own script then continued each level linearly across its cell of that mesh, found the chemical potential at 300 K, and averaged the number of open channels over the electrons' energies. The bulk's values are calculated likewise, along the same direction. The nominal diameter and cross-section are those of a cylinder that holds the conductor's atoms at the bulk's mean volume for an atom. The excess energy is at 0 K, over as much of the bulk crystal as its atoms make. 1 fΩ m² is 10⁻¹⁵ Ω m², and one quantum is 77.5 µS.", "structure_found_by": "Of the round cuts of about this diameter through the crystal, we took the one that breaks the fewest bonds for its girth and keeps near the formula, by a count of bonds and not by DFT. It keeps r²SCAN's bulk lattice along its axis, in the shortest repeat. PBEsol relaxed all its atoms, both as cut and from a shaken start with no symmetry. The shaken one ended no lower, to within 5 meV, so r²SCAN then relaxed the other. Longer repeats and other packings weren't searched, so it needn't be the lowest form, and a real wire might reconstruct or break up. r²SCAN's relaxation has 0.1 eV of smearing, and k-points that span 80 Å or more. With those it also tried a start with parallel moments and one with mixed signs. No moment of 0.1 μB stayed that lowers the cell by 3 meV, so the final runs start with no spin. r²SCAN was also searched again with its final run's settings, from parallel and mixed moments, and the lowest settled state is taken if it's over 3 meV lower, in that method alone and with no further relaxation.", "tests": "Our sums gave free electrons' exact conductance within 1% in one, two and three dimensions, but they can miscount at a node or a small gap, usually upwards, unless the mesh there is very fine. Several metals' bulk conductances are within about 1% of those that a second code, our DFT code, gave by another method, and CoSi's and CuAl2's within 3%. A finer mesh moved most tested bulks' by at most about 1%. In six wires, of Cu, Ru, Mo, NiAl, CoSi and NbAs, a cutoff of 600 eV, 5 Å more vacuum or denser k-points in the self-consistent run moved r²SCAN's conductance by at most 1.3%, its excess energy by 0.2% and its work function by 0.09 eV (2%). Two other settings matter more. ", "lab_check": "The conductance hasn't been checked against measurements. The work functions missed our check, on 24 clean faces of ten elements, in films of 1.5 nm or more, against Derry, Kern and Worth's recommended values (as arXiv:1902.07811 quotes them). On average r²SCAN's were 0.28 eV (5.9%) off, PBEsol's 0.20 eV (4.2%) and RPBE's 0.41 eV (8.7%), mostly too low, where our mark was 5%. Their changes between faces were 38 to 43% off, against a mark of 35%, though about 89% had the right sign.", "results": {"r²SCAN": {"ballistic_conductance_along": {"[2-1-10]": {"in_quanta_of_2e2_over_h": 4.57, "per_area_of_the_cross_section_per_fOhm_m2": 1.05, "the_bulk's_per_fOhm_m2": 0.569, "over_the_bulk's": 1.84, "quanta_with_the_chemical_potential_shifted_by_eV": {"-0.2": 4.76, "-0.1": 4.89, "+0.1": 3.33, "+0.2": 1.95}, "conductivity_over_the_bulk's_if_all_states_had_one_lifetime": 1.16}}, "density_of_states_at_the_chemical_potential_per_eV_and_atom_of_the_conductor": 0.576, "the_bulk's_density_of_states": 0.245, "work_function_eV": 4.32, "excess_energy_eV_per_atom": 1.137, "excess_energy_per_nominal_surface_J_m2": 2.21}, "PBEsol": {"lengths_scaled_by": 1.0001, "ballistic_conductance_along": {"[2-1-10]": {"in_quanta_of_2e2_over_h": 4.26, "per_area_of_the_cross_section_per_fOhm_m2": 0.979, "the_bulk's_per_fOhm_m2": 0.596, "over_the_bulk's": 1.64, "quanta_with_the_chemical_potential_shifted_by_eV": {"-0.2": 4.59, "-0.1": 4.98, "+0.1": 3.87, "+0.2": 1.71}, "conductivity_over_the_bulk's_if_all_states_had_one_lifetime": 1.02}}, "density_of_states_at_the_chemical_potential_per_eV_and_atom_of_the_conductor": 0.703, "the_bulk's_density_of_states": 0.273, "work_function_eV": 4.27, "excess_energy_eV_per_atom": 1.135, "excess_energy_per_nominal_surface_J_m2": 2.21}, "RPBE": {"lengths_scaled_by": 1.017, "ballistic_conductance_along": {"[2-1-10]": {"in_quanta_of_2e2_over_h": 4.11, "per_area_of_the_cross_section_per_fOhm_m2": 0.914, "the_bulk's_per_fOhm_m2": 0.576, "over_the_bulk's": 1.59, "quanta_with_the_chemical_potential_shifted_by_eV": {"-0.2": 4.41, "-0.1": 4.96, "+0.1": 3.78, "+0.2": 0.916}, "conductivity_over_the_bulk's_if_all_states_had_one_lifetime": 0.979}}, "density_of_states_at_the_chemical_potential_per_eV_and_atom_of_the_conductor": 0.781, "the_bulk's_density_of_states": 0.286, "work_function_eV": 4.17, "excess_energy_eV_per_atom": 0.967, "excess_energy_per_nominal_surface_J_m2": 1.82}}, "agreement_on_the_conductance_per_area": {"[2-1-10]": {"range_across_methods_as_percent_of_their_mean": 14, "it_is": "above the bulk's in every method"}}, "inside_the_wire": {"about": "In r²SCAN. The shares of the conductance along [2-1-10] weigh each state by its projections on the atoms' spheres, which favour d orbitals.", "a_bond_joins_atoms_of_the_ideal_cut_within_A": 2.91, "percent_of_the_bulk's_bonds_lost": 34, "mean_change_in_a_bond's_length_percent": -2.1, "widest_distance_across_between_nuclei_A": 5.6, "percent_of_atoms_that_lost_a_bond": 90, "percent_of_the_conductance_on_those": 98}, "structure_in_r²SCAN": {"repeat_A": [[4.0005, 0.0, 0.0]], "currents'_directions": {"[2-1-10]": [1.0, 0.0, 0.0]}, "atoms_A": [["Al", 0.0, 4.022, 7.552], ["Ni", 2.0, 5.111, 6.665], ["Ni", 2.0, 2.799, 8.257], ["Al", 2.0, 5.052, 9.092], ["Ni", 0.0, 6.31, 8.135], ["Al", 2.0, 2.817, 5.875], ["Al", 0.0, 6.008, 5.833], ["Ni", 0.0, 1.857, 6.733], ["Al", 0.0, 1.901, 9.076], ["Al", 2.0, 7.372, 7.693]]}, "run_times": ["r²SCAN relaxation of a bulk crystal, in VASP, 2 runs (5 atoms): 68 to 247 s each on 16 vCPUs (AMD EPYC).", "r²SCAN bands of a bulk crystal, in VASP (5 atoms): 416 s on 32 vCPUs (AMD EPYC).", "PBEsol relaxation of a bulk crystal, in VASP, 2 runs (5 atoms): 26 to 65 s each on 16 vCPUs (Intel Xeon).", "PBEsol bands of a bulk crystal, in VASP (5 atoms): 139 s on 32 vCPUs (AMD EPYC).", "RPBE relaxation of a bulk crystal, in VASP, 2 runs (5 atoms): 31 to 54 s each on 16 vCPUs (AMD EPYC).", "RPBE bands of a bulk crystal, in VASP (5 atoms): 192 s on 32 vCPUs (AMD EPYC).", "PBEsol relaxation of a wire, in VASP, 2 runs (10 atoms): 84 to 133 s each on 16 vCPUs (AMD EPYC, Intel Xeon).", "r²SCAN relaxation of a wire, in VASP (10 atoms): 308 s on 16 vCPUs (AMD EPYC).", "r²SCAN single point of a wire, in VASP, 4 runs (10 atoms): 246 to 1,015 s each on 16 vCPUs (AMD EPYC, Intel Xeon).", "r²SCAN bands of a wire, in VASP (10 atoms): 637 s on 16 vCPUs (Intel Xeon).", "r²SCAN single point of a bulk crystal, in VASP (5 atoms): 537 s on 16 vCPUs (AMD EPYC).", "PBEsol bands of a wire, in VASP (10 atoms): 287 s on 16 vCPUs (AMD EPYC).", "PBEsol single point of a bulk crystal, in VASP (5 atoms): 163 s on 16 vCPUs (AMD EPYC).", "RPBE bands of a wire, in VASP (10 atoms): 434 s on 16 vCPUs (AMD EPYC).", "RPBE single point of a bulk crystal, in VASP (5 atoms): 246 s on 16 vCPUs (Intel Xeon)."]}